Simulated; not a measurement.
{"formula": "BiCuRuO5", "space_group": "C2/c", "property": "band gap", "method": {"name": "HSE06, without phonons or spin–orbit coupling, but for the values that name the coupling", "program": "dft"}, "notes": ["HSE06's band edges were sought on its k-mesh, at points where the ground state's bands lie at or near their edges, and where its own levels pointed to a narrower gap. So a place that symmetry doesn't fix is usually taken from those bands, and is only rough.", "The change that spin–orbit coupling makes to the gap is from HSE06 made self-consistent with it.", "Coordinates of k are in the reciprocal axes of the conventional cell.", "The remaining notes are on the crystal's structure and ground state.", "r²SCAN binds monovalent Cu in oxides too weakly against divalent Cu and the metal, by about 0.1 eV for each Cu atom in our test against measurement. So it makes Cu₂O unstable against CuO and Cu, though the real one is stable.", "r²SCAN puts Cu's and Ag's filled d levels too high, so such a compound's gap is typically 0.8 to 1.5 eV too narrow, and can close."], "caution": "Some of these results are doubtful; see the notes after them.", "structure": {"cell": {"a": 6.905, "b": 9.343, "c": 7.305, "beta": 117.41}, "sites": [["Bi", "4e", 0, 0.0546, 0.25], ["Cu", "4e", 0, 0.4393, 0.25], ["Ru", "4c", 0.25, 0.25, 0], ["O", "4e", 0, 0.8238, 0.25], ["O", "8f", 0.0623, 0.2982, 0.0973], ["O", "8f", 0.2332, 0.0435, 0.0838]], "relaxed_in": "r²SCAN", "starting_structure": "a calculated one from the Alexandria database"}, "values": {"band_gap_eV": 0.45, "gap_type": "indirect", "valence_top_at": "near k = (0.67, 0.03, −0.36)", "conduction_bottom_at": "Γ", "least_direct_gap_eV": 0.53, "least_direct_gap_at": "Γ", "band_gap_with_spin_orbit_eV": 0.41, "least_direct_gap_with_spin_orbit_eV": 0.46}, "ground_state": {"method": "r²SCAN", "program": "dft", "energy_above_hull_meV_per_atom": 103, "band_gap_eV": 0.0, "band_gap_with_spin_orbit_eV": 0.0, "magnetic_order": "none"}, "notes_on_the_results": {"notes": ["In so narrow a gap the coupling may have inverted the bands, which this calculation doesn't check.", "The remaining notes are on the crystal's structure and ground state.", "Started from a learned potential's guess instead, DFT relaxes the crystal into another form, with space group Cm and 12.10 Å³ per atom, which is 84 meV per atom lower, and which the energy above the hull doesn't count."], "on_the_method": {"known_error": "In our tests on 13 compounds of Ru, Rh or Os without moments, to which it gave under 2.3 eV, HSE06's gap was always wider than the measured one, by 0.35 eV on average."}}, "run_times": {"this_property": ["HSE06 single point with band energies, 4 runs (16 atoms): from 34 s (45 k-points, bands at 5 k-points) to 64 s (84 k-points, bands at 11 k-points) on 16 vCPUs (AMD EPYC), summing to 3.1 min.", "HSE06 single point, 2 runs (16 atoms): 86 s (45 k-points) and 97 s (84 k-points) on 16 vCPUs (AMD EPYC).", "HSE06+SOC single point with band energies, 2 runs (16 atoms, 45 k-points): 2.7 min (bands at 2 k-points) and 2.9 min (bands at 5 k-points) on 32 vCPUs (AMD EPYC).", "Together these used 4.6 vCPU-hours."]}}